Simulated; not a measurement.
{"formula": "Au5Ge2Bi2", "space_group": "C2/m", "property": "Mössbauer parameters", "of": {"nucleus": "197Au"}, "method": {"name": "r²SCAN", "program": "dft", "known_error": "Those of linear gold(I) were 11 to 38% too small, and those of square-planar gold(III) up to 1.9 mm/s off, most of all where the measured one is near zero."}, "notes": ["Spin–orbit coupling is left out, which can move the gradients at and beside Au and Bi. In our tests it moved some heavy elements' by next to nothing, and Bi's in Bi₂Se₃ by over half.", "Where the asymmetry is near 1, the signs and Vzz's axis say little.", "The line was fitted to shifts from −1.47 to +2.45 mm/s, so one outside that range may be further off."], "caution": "Some of these results are doubtful; see the notes after them.", "structure": {"cell": {"a": 13.778, "b": 4.555, "c": 7.821, "beta": 119.05}, "sites": [["Au", "2a", 0, 0, 0], ["Au", "4i", 0.178, 0, 0.4178], ["Au", "4i", 0.3877, 0, 0.0532], ["Ge", "4i", 0.3994, 0, 0.7222], ["Bi", "4i", 0.1581, 0, 0.7782]], "relaxed_in": "r²SCAN", "starting_structure": "a calculated one from the Alexandria database"}, "values": {"sites": {"Au1": {"isomer_shift_mm_per_s": null, "quadrupole_splitting_mm_per_s": 0.39, "Vzz_1e21_V_per_m2": 3.3, "asymmetry": 0.8, "Vzz_axis": "along c"}, "Au2": {"isomer_shift_mm_per_s": null, "quadrupole_splitting_mm_per_s": 2.16, "Vzz_1e21_V_per_m2": 18.2, "asymmetry": 0.89, "Vzz_axis": "at 88° to its shortest bond (to Ge)"}, "Au3": {"isomer_shift_mm_per_s": null, "quadrupole_splitting_mm_per_s": -0.85, "Vzz_1e21_V_per_m2": -7.44, "asymmetry": 0.68, "Vzz_axis": "at 21° to its shortest bond (to Ge)"}}}, "ground_state": {"method": "r²SCAN", "program": "dft", "energy_above_hull_meV_per_atom": 113, "magnetic_order": "none"}, "notes_on_the_results": {"notes": ["The parameters are for atoms at rest. Velocities are for the γ ray of 77.3 keV. The splitting has the sign of eQVzz, for the ground level's tabulated quadrupole moment Q of +547 mb (Stone, IAEA, INDC(NDS)-0833, 2021). A site's number counts its element's sites in the structure's order.", "At Au1 the isomer shift comes out as −0.36 mm/s.", "At Au1, a coarser mesh of k-points changes the quadrupole splitting by 0.02 mm/s.", "At Au2 the isomer shift comes out as +2.59 mm/s.", "At Au3 the isomer shift comes out as +3.33 mm/s.", "By Löwdin's projections in the DFT code, Au1's d orbitals hold 9.71 electrons, and dxy + dx²−y² − (dxz + dyz)/2 − dz² is −0.02, with z along the axis of Vzz; Au2's d orbitals hold 9.65 electrons, and dxy + dx²−y² − (dxz + dyz)/2 − dz² is −0.10, with z along the axis of Vzz; Au3's d orbitals hold 9.58 electrons, and dxy + dx²−y² − (dxz + dyz)/2 − dz² is +0.06, with z along the axis of Vzz. These counts move charge from anions to cations, so they compare only between sites with like neighbours, and to about 0.03 electron. A positive imbalance makes Vzz more positive, but uneven p orbitals, which aren't counted, often outweigh it.", "The isomer shift is against a source in Pt, from the density at the nucleus by a straight line that is fitted to the measured shifts of 12 sites. It misses those by nearly a fifth of their range, so the shift isn't given as a value."]}, "run_times": {"this_property": ["r²SCAN single point with electric field gradients (9 atoms, 1,944 k-points): 89 s on 16 vCPUs (Intel Xeon).", "r²SCAN single point with electric field gradients on a coarser k-mesh as a check (9 atoms, 960 k-points): 2.0 min on 4 vCPUs (Intel Xeon).", "r²SCAN single point (9 atoms, 480 k-points): 16 s on 16 vCPUs (AMD EPYC).", "Together these used 36 vCPU-minutes."]}}